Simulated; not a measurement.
{"formula": "Ca3Pt7Au2", "space_group": "R-3m", "property": "Bader charges", "method": {"name": "r²SCAN, with Bader's analysis of the density", "program": "our DFT code", "known_error": "In our tests on over 100 crystals, our DFT code's and VASP's mean charges of an element differed by 0.01 e in the median, and by about 0.3 e at most, in perchlorates, where our DFT code's match a calculation with all the electrons."}, "notes": ["Sites are numbered by element in the order of the structure's list, and are given only where an element's atoms differ by 0.05 e or more.", "A Bader charge is not an oxidation state: in a salt it's usually smaller, and in an alloy it also counts how the atoms share the space.", "Our own script averages the atoms' charges, and gives any maximum of the density on a bond between two like atoms of a non-metal or metalloid to those atoms.", "Electrons between the atoms, as in an electride, count as an atom's unless the density has a maximum there.", "The values leave out spin–orbit coupling."], "structure": {"cell": {"a": 5.41, "c": 26.742}, "sites": [["Ca", "3a", 0, 0, 0], ["Ca", "6c", 0, 0, 0.1414], ["Pt", "3b", 0, 0, 0.5], ["Pt", "18h", 0.1649, 0.8351, 0.247], ["Au", "6c", 0, 0, 0.3331]], "relaxed_in": "r²SCAN", "starting_structure": "a calculated one from the Alexandria database"}, "values": {"mean_charges_e": {"Ca": 1.46, "Pt": -0.54, "Au": -0.32}, "charges_of_unlike_sites_e": {"Ca1": 1.52, "Ca2": 1.44}, "mean_basin_volumes_Å3": {"Ca": 13.0, "Pt": 20.9, "Au": 20.1}}, "ground_state": {"method": "r²SCAN", "program": "our DFT code", "energy_above_hull_meV_per_atom": 0, "magnetic_order": "none"}, "run_times": {"this_property": ["Our DFT code, r²SCAN single point with Bader charges (12 atoms, 500 k-points): 61 s on 4 vCPUs (Intel Xeon)."]}}